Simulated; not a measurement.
{"formula": "Pd2InGe", "space_group": "P2_1/m", "property": "relaxed structure and formation energy", "method": {"name": "r²SCAN", "program": "dft", "known_error": "On alloys and other crystals with few anions or none in our tests, it missed measured formation enthalpies by 0.05 eV per atom and volumes by 1.5% on average. Its competing phases and elements may have used any of our builds. Put on one zero, their energies agreed within 0.13 meV per atom in nine of ten, but about one magnetic run in fifty ended in another state."}, "notes": ["The hull is built from a list of measured and predicted phases of these elements, in the same method. Most of those were relaxed by a learned potential and then loosely by DFT, which in a few left the potential's cell as it was.", "In our tests the cohesive energies of 22 transition metals missed by 0.4 eV per atom on average, and a compound carries its elements' errors in proportion.", "The states at the Fermi level are averaged over about 0.1 eV.", "The formation energy is relative to fcc Pd (ferromagnetic in r²SCAN, unlike the real metal; the moments lower that metal by about 10 meV per Pd atom), tetragonal In and diamond Ge.", "Our list of phases has no other structure of this formula, so none was compared."], "values": {"formation_energy_eV_per_atom": -0.448, "energy_above_hull_meV_per_atom": 53, "cohesive_energy_eV_per_atom": 4.07, "band_gap_eV": 0.0, "states_at_fermi_level_per_eV_per_atom": 0.4, "unenhanced_sommerfeld_coefficient_mJ_per_K2_per_mol_of_atoms": 0.95, "density_g_per_cm3": 9.14, "volume_Å3_per_atom": 18.18, "magnetic_order": "none", "dimensions_of_bonding": 3, "is_polar": false, "nearest_neighbours_Å": {"Pd–Ge": 2.52, "Pd–In": 2.8}, "neighbours": {"Pd": "3 Ge (1 at 2.52, 1 at 2.53 and 1 at 2.54 Å), 3 Pd (1 at 2.76, 1 at 2.78 and 1 at 3.10 Å) and 3 In at 2.80 Å", "In": "6 Pd at 2.80 Å, 2 Ge at 3.47 Å and 2 In at 3.52 Å", "Ge": "6 Pd (2 at 2.52, 2 at 2.53 and 2 at 2.54 Å)"}, "shortest_distances_of_other_pairs_Å": {"Ge–Ge": 3.41}, "lowest_mixture_of_other_formulas": [{"formula": "Pd2In3", "space_group": "P-3m1", "share_of_atoms": 0.417, "formation_energy_eV_per_atom": -0.556, "structure_is_from": "the Materials Project"}, {"formula": "PdGe", "space_group": "Pnma", "share_of_atoms": 0.333, "formation_energy_eV_per_atom": -0.418, "structure_is_from": "the Materials Project"}, {"formula": "Pd2Ge", "space_group": "P-62m", "share_of_atoms": 0.25, "formation_energy_eV_per_atom": -0.522, "structure_is_from": "the Materials Project"}], "energy_above_that_mixture_meV_per_atom": 53}, "structure": {"cell": {"a": 3.991, "b": 5.546, "c": 6.603, "beta": 95.73}, "sites": [["Pd", "4f", 0.2142, 0.0009, 0.2088], ["In", "2e", 0.2506, 0.25, 0.5792], ["Ge", "2e", 0.6988, 0.25, 0.1034]], "relaxed_in": "r²SCAN", "before_relaxation": {"source": "a calculated one from the Alexandria database", "space_group": "P2_1/m", "cell": {"a": 4.036, "b": 5.61, "c": 6.683, "beta": 96.24}, "sites": [["Pd", "4f", 0.2104, 0.0005, 0.2078], ["In", "2e", 0.2506, 0.25, 0.5782], ["Ge", "2e", 0.6926, 0.25, 0.1027]]}}, "notes_on_the_results": {"notes": ["DFT reaches this structure both by itself and after a learned potential has taken the relaxation's first steps. No distortion of lower symmetry was looked for, except any that an order of spins or orbitals brings, so the crystal may be unstable against one.", "No lower state came from starting with parallel spins."]}, "run_times": {"relaxation_and_ground_state": ["The learned potential PET-MAD, first guess at the structure, which DFT may not use (8 atoms): 10 s on 4 vCPUs (AMD EPYC).", "r²SCAN single point, 5 runs (8 atoms): from 12 s (224 k-points, light settings) to 22 s (224 k-points, spin-polarised, light settings) on 4 vCPUs (AMD EPYC), summing to 83 s.", "r²SCAN single point (8 atoms, 600 k-points): 12 s on 16 vCPUs (AMD EPYC).", "r²SCAN relaxation, 3 runs (8 atoms): from 14 s (280 k-points, 7 steps) to 20 s (280 k-points, 10 steps) on 16 vCPUs (AMD EPYC), summing to 49 s.", "r²SCAN relaxation (8 atoms, 90 k-points, 7 steps): 19 s on 4 vCPUs (AMD EPYC).", "r²SCAN single point with band energies (8 atoms, 300 k-points, bands at 420 k-points): 12 s on 16 vCPUs (AMD EPYC).", "Together these used 27 vCPU-minutes."]}}